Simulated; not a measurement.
{"formula": "Sr2Cu2US5", "space_group": "C2/m", "property": "refractive index and optical absorption", "method": {"name": "r²SCAN by independent particles, moved to HSE06's gap, without excitons, local fields, phonons or spin–orbit coupling", "program": "dft", "known_error": "In our test on PbTe, whose gap spin–orbit coupling nearly closes, this method falsely made it a solar cell of 28% efficiency."}, "notes": ["Spin–orbit coupling, which is left out, splits a partly filled f shell, and may change the gap and this spectrum markedly.", "The onsets share the error of HSE06's gap. We have no test on such magnets, and in our tests on four magnetic dioxides of actinides HSE06 missed the measured gap by 0.3 eV on average.", "Coordinates of k are in the reciprocal axes of the conventional cell.", "The remaining notes are on the crystal's structure and ground state.", "A partly filled 5f shell has several states in r²SCAN, and a calculation can end in one that is up to 0.1 eV per atom above the lowest, with another gap and another ranking of the magnetic orders.", "The ground state's moments on uranium are the spins alone, without the orbital moments that spin–orbit coupling brings. The real moments on uranium, and their order, may be quite different, or they may vanish.", "r²SCAN puts the filled 5f levels of uranium too high and the empty ones too low, so the real gap may be much wider than r²SCAN's.", "The ground state's two gaps alone don't show whether spin–orbit coupling has inverted the bands.", "With spin–orbit coupling a gap in r²SCAN is usually too narrow, unless the bands are inverted, so it needn't be nearer the real one than the gap without.", "r²SCAN can choose the wrong magnetic order, or give one to a crystal that really has none."], "caution": "Some of these results are doubtful; see the notes after them.", "structure": {"cell": {"a": 13.061, "b": 3.981, "c": 9.323, "beta": 116.04}, "sites": [["Sr", "4i", 0.1712, 0, 0.6996], ["Cu", "4i", 0.4408, 0, 0.6991], ["U", "2a", 0, 0, 0], ["S", "2d", 0, 0.5, 0.5], ["S", "4i", 0.1551, 0, 0.3065], ["S", "4i", 0.3842, 0, 0.0729]], "relaxed_in": "r²SCAN", "starting_structure": "a calculated one from the Materials Project"}, "values": {"refractive_index_at_long_wavelengths": 2.54, "electronic_permittivity": 6.46, "refractive_index_at_589_nm": 2.62, "refractive_index_at_589_nm_by_polarisation": {"along b": 2.52, "at 6° from a": 2.52, "nearly perpendicular to the ab plane": 2.85}, "birefringence_at_long_wavelengths": 0.2, "birefringence_at_589_nm": 0.333, "abbe_number": null, "onset_of_direct_absorption_at_1_per_μm_eV": 1.81, "onset_above_band_gap_eV": 0.14, "onset_of_direct_absorption_at_10_per_μm_eV": 2.67, "direct_absorption_at_589_nm_per_μm": 7.9, "efficiency_of_an_ideal_solar_cell_0.5_μm_thick_by_direct_absorption_percent": 24.2}, "ground_state": {"method": "r²SCAN", "program": "dft", "energy_above_hull_meV_per_atom": 0, "magnetic_order": "ferromagnetic", "kind_of_order_is_decided_in_this_method": false}, "notes_on_the_results": {"notes": ["Spin–orbit coupling takes much of r²SCAN's gap, so this spectrum, which lacks it, may be far from the real one.", "Every transition is moved up by 0.98 eV, which makes the least direct gap 1.78 eV, as in HSE06. The band gap in HSE06 is 1.67 eV, and without a phonon or the flip of a spin nothing is absorbed between the two.", "The transition across r²SCAN's least direct gap, at the zone-boundary point k = (1, 0, 0), is weak: its Kane energy 2|p|²/m is 0.36 eV, as a mean over polarisations. The first transition at that point whose mean Kane energy is 1 eV or more lies 2.51 eV higher.", "Some polarisation reaches 1 per μm at 1.78 eV, and at 1.92 eV all of them do, a spread of 0.14 eV. The first polarisation lies along b and the last at 38° from c, 90° apart.", "Up to 9 eV, the mean ε₂, smoothed, has peaks of 1.8 at 2.1 eV, 2.8 at 3.0 eV, 3.8 at 3.7 eV and 6.4 at 5.9 eV.", "Light of 589 nm lies above the direct gap, so the index there is the real part of a complex one, which we haven't tested and which can change fast with the wavelength. The mean index doesn't rise from 656 nm to 486, where it is 2.96 and 2.81, so it has no Abbe number.", "Sunlight (AM1.5G) offers 23.5 mA/cm² above the band gap of 1.67 eV, of which a film 500 nm thick on a mirror, with no reflection at its front, absorbs 19.3 by direct transitions. With only the radiative loss of a perfect absorber with that gap, a film's efficiency would be 24.2%. That is as uncertain as the absorption near the edge.", "The shift exceeds the gap that it corrects, so the strength of the absorption near the edge is uncertain. Where that absorption is strong, the index is uncertain too, even at long wavelengths. In a magnet one shift for all transitions is crude, and those within an ion's own shell, which colour many such crystals, are missing. With uranium, spin–orbit coupling could lower the edge by anything from almost nothing to about 1.2 eV, depending on which states form it. If p, d or f levels of uranium form a band edge, spin–orbit coupling mixes them, which can brighten a weak or forbidden transition, though not one that parity forbids, and can shrink the spread between polarisations. r²SCAN misplaces the f levels of uranium, so the transitions from or to them are unreliable.", "The remaining notes are on the crystal's structure and ground state.", "The magnetic order is undecided, since the lowest states are too close to rank with confidence."]}, "run_times": {"this_property": ["HSE06 single point with band energies, 2 runs (10 atoms, 36 k-points, bands at 8 k-points, spin-polarised): 4.1 to 20 min each on 16 vCPUs (AMD EPYC).", "PBEsol+U single point, 2 runs (10 atoms, 16 k-points, spin-polarised): 9 to 41 s each on 4 vCPUs (AMD EPYC).", "PBEsol+U search for the lowest filling of the orbitals (10 atoms, 16 k-points, spin-polarised, light settings): 2.1 min on 4 vCPUs (AMD EPYC).", "r²SCAN single point with independent-particle optics, 2 runs (10 atoms, 216 k-points, spin-polarised): 58 s (1 k-point for the optics, 37 empty bands) and 7.6 min (64 empty bands) on 16 vCPUs (AMD EPYC).", "Together these used 9.0 vCPU-hours."]}}